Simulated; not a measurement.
{"formula": "Sr4GeS5", "space_group": "I4", "property": "spin–orbit splittings at the band edges", "method": {"name": "r²SCAN with spin–orbit coupling", "program": "dft", "known_error": "In our tests on 11 semiconductors with no atom heavier than tellurium, r²SCAN's split-off energies were typically 5% under the measured ones (in Carrier and Wei, arXiv:cond-mat/0403409), while its gaps are usually too narrow, and its spin splittings have had only one test against measurement (Sakano et al., arXiv:1205.3005)."}, "notes": ["The bands, and so the gap, were made self-consistent with spin–orbit coupling, with no atom moved.", "Coordinates of k are in the reciprocal axes of the conventional cell.", "The remaining notes are on the crystal's structure and ground state.", "The gap in r²SCAN+rVV10 is typically 20 to 30% too narrow, by our tests."], "values": {"r²SCAN_gap_without_the_coupling_eV": 2.74, "r²SCAN_gap_with_the_coupling_eV": 2.74, "valence_top_at": "zone-boundary point k = (0.5, 0.5, 0.5)", "conduction_bottom_at": "zone-boundary point k = (1, 0, 0)", "valence_spin_splitting_meV": 0, "conduction_spin_splitting_meV": 0, "conduction_spin_splitting_coefficient_α_eV_Å": "under 0.05"}, "structure": {"cell": {"a": 9.37, "c": 5.976}, "sites": [["Sr", "8c", 0.1006, 0.2996, 0], ["Ge", "2a", 0, 0, 0.4682], ["S", "2a", 0, 0, 0.0734], ["S", "8c", 0.0974, 0.2937, 0.4987]], "relaxed_in": "r²SCAN+rVV10", "starting_structure": "a calculated one from the Alexandria database"}, "ground_state": {"method": "r²SCAN+rVV10", "program": "dft", "energy_above_hull_meV_per_atom": 69, "magnetic_order": "none"}, "notes_on_the_results": {"notes": ["Without the coupling, neither edge is a threefold level that lies clear of the other bands, so no split-off energy is given.", "Spins at the valence edge: the band's two branches lie within 1 meV of each other. The edge is a valley away from the k-points at which time reversal makes them meet, so it has no linear coefficient.", "Spins at the conduction edge: the band's two branches lie within 1 meV of each other. Near the zone-boundary point k = (1, 0, 0) they have no splitting that is linear in k, or one with a coefficient under 0.05 eV Å."]}, "run_times": {"this_property": ["r²SCAN single point, 2 runs (10 atoms): 10 s (32 k-points) and 16 s (160 k-points) on 4 vCPUs (AMD EPYC).", "r²SCAN single point with band energies, 2 runs (10 atoms, 32 k-points): 11 s (bands at 13 k-points) and 18 s (bands at 42 k-points) on 4 vCPUs (AMD EPYC).", "r²SCAN+SOC single point with band energies (10 atoms, 32 k-points, with a search for the band edges over many further k-points): 30 s on 16 vCPUs (AMD EPYC).", "Together these used 12 vCPU-minutes."]}}